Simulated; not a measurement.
{"material": "monolayer MoSe₂ on ZrN(100)", "family": "contacts to monolayer semiconductors", "design": {"channel": "MoSe2", "contact": "ZrN", "face": null}, "system": "monolayer MoSe₂ on ZrN(100)", "channel": "MoSe₂", "contact": "ZrN", "contact_structure": "rock salt", "contact_face": "(100)", "method": "One unstrained sheet on a slab of the contact, relaxed in r²SCAN+rVV10 by our DFT code, with 0.1 eV of Gaussian smearing, from a structure that the learned potential PET-MAD had chosen and relaxed. The free sheet's HSE06 band edges, with spin–orbit shifts from r²SCAN in VASP, are placed by the electrostatic potential at the sheet's innermost atoms. The values are the cells' weighted mean.", "check_against_measurements": {"summary": "Against published spectra of 18 monolayers on clean conductors (such as those of Bruix et al.), hole barriers were 0.20 eV off (root mean square, and 0.64 at worst), and the change from one channel to another 0.13 eV off, while three monolayer transistors' electron barriers (Xing et al. and Liu et al.) were 0.16 to 0.63 eV under the calculated ones. The change from one contact to another is much less sure: in those spectra it was 0.23 eV off, no better than predicting no change (0.20), and in devices, mostly of thicker flakes that were calculated as one sheet, it was 0.34 eV off against 0.42, a gain that rests on one laboratory's series, with only 5 of 14 large calculated changes measured at half their size or more. One more measured contact gave no result, as its relaxation didn't settle. A later comparison, with one spectrum each of MoSSe, WSSe, PtTe₂, phosphorene, arsenene and PbI₂ (such as that of Sakano et al.), was worse: their hole barriers were 0.38 eV off (0.73 for phosphorene), and a change of channel 0.41 eV, against 0.73 for predicting none. Beyond those, only the dichalcogenides of Mo and W, PtSe₂, InSe and GaSe were compared. The other properties, the metallic compounds and most of the other contacts weren't.", "properties": {"electron barrier": {"bar": "missed, with an error of 0.23 eV in a change of contact in spectra, against 0.20 for predicting no change, though it met the bar in devices and, over all the spectra, for a change of channel", "least_change_taken_as_resolved": "0.45 eV"}, "hole barrier": {"bar": "missed, with an error of 0.23 eV in a change of contact in spectra, against 0.20 for predicting no change, though it met the bar in devices and, over all the spectra, for a change of channel", "least_change_taken_as_resolved": "0.45 eV"}}, "failed": {"a barrier's change between two contacts, against spectra": "an error in a change of 0.23 eV, against a bar of 0.40 and 0.20 for predicting no change, though it beat that against devices"}}, "limits": "This is an ideal, clean and static contact to an undoped sheet, unlike a metal that is evaporated straight onto one. The free sheet's edges are moved rigidly, which leaves out the contact's screening of the gap and the mixing of their states. Barriers read from transistors can be far lower. Only pure Fe, Co and Ni have spin, and no charge density wave is looked for, though a contact's free top layer can relax into one. The sheet can shift one thin slab's work function by up to about 0.3 eV.", "caution": "Some of these results are doubtful; see the notes after them.", "definitions": "The electron barrier is the sheet's conduction edge less the Fermi level, and the hole barrier the Fermi level less its valence edge. The spacing is between the two facing planes of atoms. The work of separation parts the two without letting either relax.", "free_sheet": {"structure": "2H", "lattice_A": [3.304, 3.304], "ionisation_energy_eV": 5.622, "electron_affinity_eV": 3.817}, "values": {"electron_barrier_eV": 0.285, "hole_barrier_eV": 1.521, "work_function_of_slab_underside_eV": 2.213, "vacuum_level_change_on_adding_sheet_eV": 1.896, "rigid_work_of_separation_J_per_m2": 1.037, "spacing_between_outer_planes_A": 2.986}, "cells": [{"contact_thickness": "4 planes", "contact_strains": [0.0208, 0.0103], "area_A2": 75.62, "weight": 0.5, "values": {"electron_barrier_eV": 0.292, "hole_barrier_eV": 1.513, "work_function_of_slab_underside_eV": 2.16, "vacuum_level_change_on_adding_sheet_eV": 1.961, "rigid_work_of_separation_J_per_m2": 1.07, "spacing_between_outer_planes_A": 2.982}, "largest_force_eV_per_A": 0.028, "structure_from_learned_potential": {"cell_A": [[3.304, 0.0, 0.0], [0.0, 22.888, 0.0], [0.0, 0.0, 27.536]], "symbols": ["Mo", "Se", "Se", "Mo", "Se", "Se", "Mo", "Se", "Se", "Mo", "Se", "Se", "Mo", "Se", "Se", "Mo", "Se", "Se", "Mo", "Se", "Se", "Mo", "Se", "Se", "Zr", "Zr", "Zr", "Zr", "Zr", "Zr", "Zr", "N", "N", "N", "N", "N", "N", "N", "Zr", "Zr", "Zr", "Zr", "Zr", "Zr", "Zr", "N", "N", "N", "N", "N", "N", "N", "Zr", "Zr", "Zr", "Zr", "Zr", "Zr", "Zr", "N", "N", "N", "N", "N", "N", "N", "Zr", "Zr", "Zr", "Zr", "Zr", "Zr", "Zr", "N", "N", "N", "N", "N", "N", "N"], "positions_A": [[2.344, 0.122, 18.706], [2.367, 1.933, 20.483], [2.381, 2.097, 17.171], [4.022, 2.954, 18.86], [4.006, 4.848, 20.536], [3.994, 4.826, 17.202], [2.353, 5.768, 18.846], [2.367, 7.755, 20.404], [2.385, 7.554, 17.092], [4.02, 8.6, 18.675], [3.993, 10.617, 20.189], [3.971, 10.378, 16.883], [2.339, 11.456, 18.461], [2.377, 13.444, 20.033], [2.404, 13.315, 16.757], [4.035, 14.362, 18.356], [3.994, 16.283, 20.009], [3.972, 16.307, 16.736], [2.337, 17.278, 18.375], [2.374, 19.119, 20.113], [2.4, 19.278, 16.823], [4.031, 20.168, 18.513], [4.001, 21.955, 20.305], [3.981, 22.185, 16.988], [-0.034, 19.605, 13.86], [0.036, 16.347, 13.861], [-0.038, 13.086, 13.862], [0.035, 9.827, 13.863], [-0.015, 6.548, 13.848], [-0.004, 3.263, 13.848], [0.027, -0.017, 13.859], [1.661, 21.236, 13.886], [1.654, 17.972, 13.878], [1.649, 14.72, 13.872], [1.664, 11.458, 13.885], [1.648, 8.191, 13.891], [1.661, 4.908, 13.904], [1.649, 1.621, 13.903], [1.652, 21.254, 11.597], [1.652, 17.984, 11.597], [1.652, 14.714, 11.597], [1.652, 11.444, 11.597], [1.652, 8.174, 11.597], [1.652, 4.905, 11.597], [1.652, 1.635, 11.597], [0.0, 0.0, 11.702], [0.0, 19.619, 11.702], [0.0, 16.349, 11.702], [0.0, 13.079, 11.702], [0.0, 9.809, 11.702], [0.0, 6.54, 11.702], [0.0, 3.27, 11.702], [0.0, 0.0, 9.373], [0.0, 19.619, 9.373], [0.0, 16.349, 9.373], [0.0, 13.079, 9.373], [0.0, 9.809, 9.373], [0.0, 6.54, 9.373], [0.0, 3.27, 9.373], [1.652, 1.635, 9.302], [1.652, 21.254, 9.302], [1.652, 17.984, 9.302], [1.652, 14.714, 9.302], [1.652, 11.444, 9.302], [1.652, 8.174, 9.302], [1.652, 4.905, 9.302], [1.652, 1.635, 7.18], [1.652, 21.254, 7.18], [1.652, 17.984, 7.18], [1.652, 14.714, 7.18], [1.652, 11.444, 7.18], [1.652, 8.174, 7.18], [1.652, 4.905, 7.18], [0.0, 3.27, 7.0], [0.0, 0.0, 7.0], [0.0, 19.619, 7.0], [0.0, 16.349, 7.0], [0.0, 13.079, 7.0], [0.0, 9.809, 7.0], [0.0, 6.54, 7.0]]}, "structure_after_dft": {"cell_A": [[3.304, 0.0, 0.0], [0.0, 22.888, 0.0], [0.0, 0.0, 27.536]], "symbols": ["Mo", "Se", "Se", "Mo", "Se", "Se", "Mo", "Se", "Se", "Mo", "Se", "Se", "Mo", "Se", "Se", "Mo", "Se", "Se", "Mo", "Se", "Se", "Mo", "Se", "Se", "Zr", "Zr", "Zr", "Zr", "Zr", "Zr", "Zr", "N", "N", "N", "N", "N", "N", "N", "Zr", "Zr", "Zr", "Zr", "Zr", "Zr", "Zr", "N", "N", "N", "N", "N", "N", "N", "Zr", "Zr", "Zr", "Zr", "Zr", "Zr", "Zr", "N", "N", "N", "N", "N", "N", "N", "Zr", "Zr", "Zr", "Zr", "Zr", "Zr", "Zr", "N", "N", "N", "N", "N", "N", "N"], "positions_A": [[2.434, 0.128, 18.597], [2.461, 1.958, 20.35], [2.478, 2.104, 17.019], [4.113, 2.971, 18.727], [4.091, 4.863, 20.396], [4.076, 4.843, 17.046], [2.439, 5.783, 18.712], [2.461, 7.753, 20.286], [2.481, 7.586, 16.948], [4.111, 8.625, 18.575], [4.08, 10.6, 20.144], [4.054, 10.422, 16.797], [2.426, 11.444, 18.435], [2.471, 13.436, 20.024], [2.494, 13.345, 16.745], [4.124, 14.402, 18.369], [4.088, 16.3, 20.033], [4.065, 16.302, 16.704], [2.435, 17.238, 18.371], [2.47, 19.149, 20.05], [2.493, 19.25, 16.776], [4.121, 20.211, 18.449], [4.088, 22.0, 20.219], [4.062, 22.184, 16.859], [-0.035, 19.604, 13.892], [0.033, 16.348, 13.883], [-0.036, 13.089, 13.89], [0.037, 9.826, 13.893], [-0.016, 6.551, 13.887], [-0.017, 3.262, 13.883], [0.036, -0.019, 13.891], [1.66, 21.233, 13.871], [1.65, 17.974, 13.863], [1.648, 14.718, 13.858], [1.662, 11.461, 13.866], [1.643, 8.188, 13.874], [1.662, 4.906, 13.885], [1.644, 1.622, 13.883], [1.652, 21.254, 11.614], [1.652, 17.984, 11.614], [1.652, 14.714, 11.614], [1.652, 11.444, 11.614], [1.652, 8.174, 11.614], [1.652, 4.905, 11.614], [1.652, 1.635, 11.614], [0.0, 0.0, 11.747], [0.0, 19.619, 11.747], [0.0, 16.349, 11.747], [0.0, 13.079, 11.747], [0.0, 9.809, 11.747], [0.0, 6.54, 11.747], [0.0, 3.27, 11.747], [0.0, 0.0, 9.432], [0.0, 19.619, 9.432], [0.0, 16.349, 9.432], [0.0, 13.079, 9.432], [0.0, 9.809, 9.432], [0.0, 6.54, 9.432], [0.0, 3.27, 9.432], [1.652, 1.635, 9.321], [1.652, 21.254, 9.321], [1.652, 17.984, 9.321], [1.652, 14.714, 9.321], [1.652, 11.444, 9.321], [1.652, 8.174, 9.321], [1.652, 4.905, 9.321], [1.652, 1.635, 7.227], [1.652, 21.254, 7.227], [1.652, 17.984, 7.227], [1.652, 14.714, 7.227], [1.652, 11.444, 7.227], [1.652, 8.174, 7.227], [1.652, 4.905, 7.227], [0.0, 3.27, 7.086], [0.0, 0.0, 7.086], [0.0, 19.619, 7.086], [0.0, 16.349, 7.086], [0.0, 13.079, 7.086], [0.0, 9.809, 7.086], [0.0, 6.54, 7.086]]}}, {"contact_thickness": "5 planes", "contact_strains": [0.0208, 0.0103], "area_A2": 75.62, "weight": 0.5, "values": {"electron_barrier_eV": 0.277, "hole_barrier_eV": 1.528, "work_function_of_slab_underside_eV": 2.265, "vacuum_level_change_on_adding_sheet_eV": 1.83, "rigid_work_of_separation_J_per_m2": 1.004, "spacing_between_outer_planes_A": 2.99}, "largest_force_eV_per_A": 0.023, "structure_from_learned_potential": {"cell_A": [[3.304, 0.0, 0.0], [0.0, 22.888, 0.0], [0.0, 0.0, 29.843]], "symbols": ["Mo", "Se", "Se", "Mo", "Se", "Se", "Mo", "Se", "Se", "Mo", "Se", "Se", "Mo", "Se", "Se", "Mo", "Se", "Se", "Mo", "Se", "Se", "Mo", "Se", "Se", "Zr", "Zr", "Zr", "Zr", "Zr", "Zr", "Zr", "N", "N", "N", "N", "N", "N", "N", "Zr", "Zr", "Zr", "Zr", "Zr", "Zr", "Zr", "N", "N", "N", "N", "N", "N", "N", "Zr", "Zr", "Zr", "Zr", "Zr", "Zr", "Zr", "N", "N", "N", "N", "N", "N", "N", "Zr", "Zr", "Zr", "Zr", "Zr", "Zr", "Zr", "N", "N", "N", "N", "N", "N", "N", "Zr", "Zr", "Zr", "Zr", "Zr", "Zr", "Zr", "N", "N", "N", "N", "N", "N", "N"], "positions_A": [[2.329, 12.34, 21.155], [2.346, 14.325, 22.716], [2.363, 14.13, 19.407], [4.0, 15.173, 20.989], [3.98, 17.191, 22.499], [3.959, 16.943, 19.19], [2.327, 18.023, 20.766], [2.369, 20.016, 22.33], [2.397, 19.875, 19.054], [4.027, 20.928, 20.65], [3.984, 22.854, 22.298], [3.962, 22.869, 19.026], [2.326, 23.846, 20.662], [2.359, 25.692, 22.394], [2.386, 25.842, 19.107], [4.014, 26.739, 20.793], [3.977, 28.525, 22.585], [3.957, 28.76, 19.269], [2.319, 29.584, 20.99], [2.338, 31.388, 22.775], [2.352, 31.567, 19.466], [3.993, 32.417, 21.158], [3.981, 34.304, 22.843], [3.969, 34.296, 19.507], [-0.039, 19.626, 16.155], [0.034, 16.368, 16.156], [-0.013, 13.086, 16.139], [-0.005, 9.801, 16.139], [0.028, 6.522, 16.152], [-0.035, 3.257, 16.151], [0.037, -0.001, 16.153], [1.648, 21.261, 16.17], [1.663, 18.0, 16.188], [1.648, 14.73, 16.192], [1.661, 11.446, 16.205], [1.65, 8.159, 16.203], [1.66, 4.887, 16.184], [1.654, 1.623, 16.174], [1.652, 21.254, 13.906], [1.652, 17.984, 13.906], [1.652, 14.714, 13.906], [1.652, 11.444, 13.906], [1.652, 8.174, 13.906], [1.652, 4.905, 13.906], [1.652, 1.635, 13.906], [0.0, 0.0, 13.969], [0.0, 19.619, 13.969], [0.0, 16.349, 13.969], [0.0, 13.079, 13.969], [0.0, 9.809, 13.969], [0.0, 6.54, 13.969], [0.0, 3.27, 13.969], [0.0, 0.0, 11.635], [0.0, 19.619, 11.635], [0.0, 16.349, 11.635], [0.0, 13.079, 11.635], [0.0, 9.809, 11.635], [0.0, 6.54, 11.635], [0.0, 3.27, 11.635], [1.652, 1.635, 11.634], [1.652, 21.254, 11.634], [1.652, 17.984, 11.634], [1.652, 14.714, 11.634], [1.652, 11.444, 11.634], [1.652, 8.174, 11.634], [1.652, 4.905, 11.634], [1.652, 1.635, 9.368], [1.652, 21.254, 9.368], [1.652, 17.984, 9.368], [1.652, 14.714, 9.368], [1.652, 11.444, 9.368], [1.652, 8.174, 9.368], [1.652, 4.905, 9.368], [0.0, 3.27, 9.332], [0.0, 0.0, 9.332], [0.0, 19.619, 9.332], [0.0, 16.349, 9.332], [0.0, 13.079, 9.332], [0.0, 9.809, 9.332], [0.0, 6.54, 9.332], [0.0, 3.27, 7.187], [0.0, 0.0, 7.187], [0.0, 19.619, 7.187], [0.0, 16.349, 7.187], [0.0, 13.079, 7.187], [0.0, 9.809, 7.187], [0.0, 6.54, 7.187], [1.652, 4.905, 7.0], [1.652, 1.635, 7.0], [1.652, 21.254, 7.0], [1.652, 17.984, 7.0], [1.652, 14.714, 7.0], [1.652, 11.444, 7.0], [1.652, 8.174, 7.0]]}, "structure_after_dft": {"cell_A": [[3.304, 0.0, 0.0], [0.0, 22.888, 0.0], [0.0, 0.0, 29.843]], "symbols": ["Mo", "Se", "Se", "Mo", "Se", "Se", "Mo", "Se", "Se", "Mo", "Se", "Se", "Mo", "Se", "Se", "Mo", "Se", "Se", "Mo", "Se", "Se", "Mo", "Se", "Se", "Zr", "Zr", "Zr", "Zr", "Zr", "Zr", "Zr", "N", "N", "N", "N", "N", "N", "N", "Zr", "Zr", "Zr", "Zr", "Zr", "Zr", "Zr", "N", "N", "N", "N", "N", "N", "N", "Zr", "Zr", "Zr", "Zr", "Zr", "Zr", "Zr", "N", "N", "N", "N", "N", "N", "N", "Zr", "Zr", "Zr", "Zr", "Zr", "Zr", "Zr", "N", "N", "N", "N", "N", "N", "N", "Zr", "Zr", "Zr", "Zr", "Zr", "Zr", "Zr", "N", "N", "N", "N", "N", "N", "N"], "positions_A": [[2.416, 12.349, 21.044], [2.435, 14.323, 22.613], [2.453, 14.15, 19.282], [4.085, 15.193, 20.9], [4.056, 17.176, 22.451], [4.03, 16.972, 19.107], [2.402, 18.003, 20.734], [2.454, 20.007, 22.307], [2.482, 19.896, 19.036], [4.108, 20.967, 20.648], [4.061, 22.868, 22.306], [4.036, 22.864, 18.985], [2.406, 23.805, 20.646], [2.45, 25.714, 22.326], [2.477, 25.819, 19.059], [4.104, 26.78, 20.728], [4.062, 28.561, 22.505], [4.038, 28.761, 19.151], [2.407, 29.587, 20.89], [2.434, 31.404, 22.657], [2.449, 31.572, 19.333], [4.088, 32.431, 21.043], [4.069, 34.312, 22.724], [4.057, 34.309, 19.377], [-0.058, 19.632, 16.168], [0.05, 16.368, 16.17], [-0.018, 13.09, 16.16], [-0.023, 9.8, 16.158], [0.052, 6.521, 16.17], [-0.059, 3.256, 16.169], [0.057, 0.001, 16.16], [1.648, 21.255, 16.173], [1.66, 18.0, 16.182], [1.647, 14.727, 16.19], [1.658, 11.446, 16.201], [1.646, 8.161, 16.199], [1.658, 4.883, 16.187], [1.65, 1.623, 16.176], [1.652, 21.254, 13.933], [1.652, 17.984, 13.933], [1.652, 14.714, 13.933], [1.652, 11.444, 13.933], [1.652, 8.174, 13.933], [1.652, 4.905, 13.933], [1.652, 1.635, 13.933], [0.0, 0.0, 13.966], [0.0, 19.619, 13.966], [0.0, 16.349, 13.966], [0.0, 13.079, 13.966], [0.0, 9.809, 13.966], [0.0, 6.54, 13.966], [0.0, 3.27, 13.966], [0.0, 0.0, 11.659], [0.0, 19.619, 11.659], [0.0, 16.349, 11.659], [0.0, 13.079, 11.659], [0.0, 9.809, 11.659], [0.0, 6.54, 11.659], [0.0, 3.27, 11.659], [1.652, 1.635, 11.667], [1.652, 21.254, 11.667], [1.652, 17.984, 11.667], [1.652, 14.714, 11.667], [1.652, 11.444, 11.667], [1.652, 8.174, 11.667], [1.652, 4.905, 11.667], [1.652, 1.635, 9.402], [1.652, 21.254, 9.402], [1.652, 17.984, 9.402], [1.652, 14.714, 9.402], [1.652, 11.444, 9.402], [1.652, 8.174, 9.402], [1.652, 4.905, 9.402], [0.0, 3.27, 9.381], [0.0, 0.0, 9.381], [0.0, 19.619, 9.381], [0.0, 16.349, 9.381], [0.0, 13.079, 9.381], [0.0, 9.809, 9.381], [0.0, 6.54, 9.381], [0.0, 3.27, 7.23], [0.0, 0.0, 7.23], [0.0, 19.619, 7.23], [0.0, 16.349, 7.23], [0.0, 13.079, 7.23], [0.0, 9.809, 7.23], [0.0, 6.54, 7.23], [1.652, 4.905, 7.07], [1.652, 1.635, 7.07], [1.652, 21.254, 7.07], [1.652, 17.984, 7.07], [1.652, 14.714, 7.07], [1.652, 11.444, 7.07], [1.652, 8.174, 7.07]]}}], "notes_on_the_results": {"notes": ["in the slab's own method the sheet's conduction edge lies at +0.09 eV from the Fermi level, so with 0.1 eV of smearing electrons enter that band and hold the Fermi level there; the electron barrier uses HSE06's edge with its spin–orbit shift, which lies at +0.20 eV from that one", "the sheet is chemically bound, by over 1 J/m², so mixed states may lie in its gap, and the barriers only say where the free sheet's edges would lie"]}, "run_times": ["starting structure from the learned potential PET-MAD, 2 runs (80 to 94 atoms): 56 to 60 s each on 16 vCPUs (AMD EPYC).", "r²SCAN+rVV10 relaxation in our DFT code, 2 runs (80 to 94 atoms): 1,859 to 2,171 s each on 16 vCPUs (AMD EPYC, Intel Xeon).", "r²SCAN+rVV10 single point in our DFT code, 2 runs (80 to 94 atoms): 120 to 124 s each on 60 vCPUs (AMD EPYC).", "r²SCAN+rVV10 single points on the whole and its two parts in our DFT code, 2 runs (80 to 94 atoms): 231 to 334 s each on 16 vCPUs (AMD EPYC)."]}